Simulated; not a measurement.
{"formula": "Zn3Ga2Cr12S24", "space_group": "I-4m2", "property": "electric field gradients and quadrupole couplings", "method": {"name": "r²SCAN", "program": "dft", "known_error": "In our tests on 74 crystals, none a known magnet or with a U, 83 quadrupole couplings lay typically 10% from the measured ones, but small ones can be far off, and in four salts with nearly degenerate d orbitals Fe's Mössbauer splittings were mostly 1.6 to 3 times too large."}, "notes": ["The gradients are for atoms at rest. Vzz is the tensor's principal value of largest size. A coupling is the size of eQVzz/h, for the isotope's tabulated quadrupole moment Q (Stone, IAEA, INDC(NDS)-0833, 2021). A site's number counts its element's sites in the structure's order.", "The gradients are those of the magnetic state, whose order, uneven filling of the orbitals or slight distortion can give a site a gradient or an asymmetry that the structure's symmetry forbids. Where it makes a site's atoms differ, the largest is given. An NQR line leaves out the hyperfine field of that order, which would split it.", "The remaining notes are on the crystal's structure and ground state.", "r²SCAN can choose the wrong magnetic order, or give one to a crystal that really has none."], "caution": "Some of these results are doubtful; see the notes after them.", "structure": {"cell": {"a": 7.064, "c": 29.914}, "sites": [["Zn", "2a", 0, 0, 0], ["Zn", "4f", 0, 0.5, 0.0826], ["Ga", "4e", 0, 0, 0.3305], ["Cr", "8i", 0.2376, 0, 0.7932], ["Cr", "8i", 0.2478, 0, 0.126], ["Cr", "8i", 0.2503, 0, 0.4579], ["S", "8i", 0.2302, 0, 0.5381], ["S", "8i", 0.2302, 0, 0.8728], ["S", "8i", 0.2313, 0, 0.2046], ["S", "8i", 0.2645, 0, 0.3766], ["S", "8i", 0.268, 0, 0.7117], ["S", "8i", 0.2698, 0, 0.0446]], "relaxed_in": "r²SCAN", "starting_structure": "a guess, made by putting other elements into another crystal's structure, and relaxing or resizing it with learned potentials"}, "values": {"sites": {"Zn1": {"Vzz_1e21_V_per_m2": 0.27, "asymmetry": 0.0, "isotope": "67Zn", "quadrupole_coupling_size_MHz": 0.807, "highest_NQR_line_MHz": 0.242}, "Zn2": {"Vzz_1e21_V_per_m2": 0.21, "asymmetry": 0.44, "isotope": "67Zn", "quadrupole_coupling_size_MHz": 0.616, "highest_NQR_line_MHz": 0.178}, "Ga": {"Vzz_1e21_V_per_m2": -2.77, "asymmetry": 0.8, "Vzz_axis": "at right angles to c", "isotope": "69Ga", "quadrupole_coupling_size_MHz": 11.4, "highest_NQR_line_MHz": 6.3}, "Cr1": {"Vzz_1e21_V_per_m2": 1.72, "asymmetry": 0.7, "isotope": "53Cr", "quadrupole_coupling_size_MHz": 6.25, "highest_NQR_line_MHz": 3.37}, "Cr2": {"Vzz_1e21_V_per_m2": -2.65, "asymmetry": 0.25, "isotope": "53Cr", "quadrupole_coupling_size_MHz": 9.62, "highest_NQR_line_MHz": 4.86}, "Cr3": {"Vzz_1e21_V_per_m2": 1.01, "asymmetry": 0.63, "isotope": "53Cr", "quadrupole_coupling_size_MHz": 3.65, "highest_NQR_line_MHz": 1.94}, "S1": {"Vzz_1e21_V_per_m2": 2.9, "asymmetry": 0.21, "isotope": "33S", "quadrupole_coupling_size_MHz": 4.87, "highest_NQR_line_MHz": 2.45}, "S2": {"Vzz_1e21_V_per_m2": 3.46, "asymmetry": 0.39, "isotope": "33S", "quadrupole_coupling_size_MHz": 5.81, "highest_NQR_line_MHz": 2.98}, "S3": {"Vzz_1e21_V_per_m2": -2.68, "asymmetry": 0.39, "isotope": "33S", "quadrupole_coupling_size_MHz": 4.5, "highest_NQR_line_MHz": 2.31}, "S4": {"Vzz_1e21_V_per_m2": 7.48, "asymmetry": 0.08, "isotope": "33S", "quadrupole_coupling_size_MHz": 12.6, "highest_NQR_line_MHz": 6.28}, "S5": {"Vzz_1e21_V_per_m2": 8.74, "asymmetry": 0.13, "isotope": "33S", "quadrupole_coupling_size_MHz": 14.7, "highest_NQR_line_MHz": 7.35}, "S6": {"Vzz_1e21_V_per_m2": 3.26, "asymmetry": 0.4, "isotope": "33S", "quadrupole_coupling_size_MHz": 5.47, "highest_NQR_line_MHz": 2.81}}}, "ground_state": {"method": "r²SCAN", "program": "dft", "energy_above_hull_meV_per_atom": 0, "magnetic_order": "ferrimagnetic", "kind_of_order_is_decided_in_this_method": false}, "notes_on_the_results": {"notes": ["By Löwdin's projections, Ga's p orbital along the axis of Vzz holds 0.57 electrons, and the two across it 0.54 each on average. These counts move charge from anions to cations, so they compare only between sites with like neighbours, and to about 0.03 electron. In our tests an imbalance of under 0.2 electron followed the gradient poorly.", "Where the asymmetry is near 1, Vzz's sign and axis say little.", "The remaining notes are on the crystal's structure and ground state.", "The magnetic order is undecided, since the lowest states are too close to rank with confidence.", "The gap depends on the order: in r²SCAN and on the same k-points, another state, with opposed spins and no net moment, has a gap that is 0.44 eV wider.", "Without a U, the gap in r²SCAN of a compound with moments on an open d shell can be several times too narrow."]}, "run_times": {"this_property": ["r²SCAN single point with electric field gradients (41 atoms, 64 k-points, spin-polarised): 93 s on 16 vCPUs (AMD EPYC).", "r²SCAN single point (41 atoms, 64 k-points, spin-polarised): 1.9 min on 16 vCPUs (AMD EPYC).", "Together these used 55 vCPU-minutes."]}}